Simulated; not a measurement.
{"material": "amorphous SiO₂/largely crystalline HfO₂ with an oxide layer of 75% In and 25% Ca", "family": "dipole layers between amorphous silica and largely crystalline hafnia", "design": {"dopant": "Ca", "codopant": "In", "share": 75}, "added_cations_1e14_per_cm2": {"Ca": 1.81, "In": 5.44}, "method": "Learned potentials made this structure. NEP89 quenched the two films, and PET-MAD relaxed them, and then, with every mass set to 25 u, melted the middle of the stack at 5000 K, held it at 3200 K for 4.5 ps, cooled it to 1400 K in 9 ps and then to 100 K, and relaxed it. r²SCAN at 500 eV (PAW, Γ point, dipole correction) then relaxed it for up to 12 steps, towards 0.12 eV/Å. Atoms tagged 0 stayed where the potentials put them, and those tagged 2 moved as one body. The undoped stacks' and crystalline oxides' values were calculated beforehand in the DFT code, with the same PAW files. A threshold shift is the vacuum step of a blank, which is the same stack with a layer of HfO₂, less this stack's.", "check_against_measurements": "This method missed its check: for six elements, differences between mean shifts were 0.32 V off, where 0.25 was allowed and predicting no change gives 0.44. That supports a large change's direction, and not its size. The other quantities are unchecked. No measured shift was compared for Ca. No measured shift was compared for In.", "limits": "There is no silicon channel, gate metal or fixed charge, and the layer was put at the interface by hand. The potentials have no explicit long-range electrostatics. PET-MAD's energies favour large dipoles more than r²SCAN's do, so it probably exaggerates differences between layers. The slab's free faces can set its gap. The melt's height is fixed by an assumed volume for each oxide, which the added thickness mostly repeats.", "note": "This is one small glass. Its step scatters from glass to glass by 0.6 to 1.2 V, depending on the layer, so only the mean of many is a prediction. A state's shares are as the DFT code divides it among the atoms, and another division would give other shares.", "zero_of_the_shifts": "The blank only adds HfO₂ to HfO₂, which should shift nothing, yet its vacuum step lies 0.26 ± 0.05 V from that of the stack with no layer, for an unknown cause. So the zero of these shifts is unsure by about that much, and those from the blank were mostly more negative than the measured ones.", "threshold_shift_of_all_cells_V": {"mean": -0.485, "standard_error": 0.079, "cells": 127, "mean_from_the_stack_with_no_layer": -0.219}, "r2SCAN": {"vacuum_step_hafnia_less_silica_eV": -0.928, "slab_gap_eV": 2.845, "highest_filled_state_shares": {"O": 0.94, "Si": 0.0, "Hf": 0.04, "In": 0.0, "Ca": 0.02}, "lowest_empty_state_shares": {"O": 0.58, "Si": 0.03, "Hf": 0.07, "In": 0.32, "Ca": 0.01}, "threshold_shift_V": -0.411, "largest_force_left_eV_per_angstrom": 0.105, "dopants": {"Ca": {"effective_coordination_number": 4.03, "oxygen_bond_angstrom": 2.336, "share_of_its_oxygens_on_Si": 0.22, "share_of_its_oxygens_on_Hf": 0.78}, "In": {"effective_coordination_number": 4.65, "oxygen_bond_angstrom": 2.13, "share_of_its_oxygens_on_Si": 0.36, "share_of_its_oxygens_on_Hf": 0.8}}, "Si_O_Si_bridges": 42, "oxygens_on_one_Si": 12, "O_O_bonds": 0}, "structure_from_the_learned_potentials": {"cell_angstrom": [10.5, 10.5, 29.0], "elements": "O Si O O O O Si O O O Si O O O Si O O Si O Si O Si O O O Si O Si Si O Si Si O O O O Si O O O O O Si O O O O O Si Si Si Si O O O O O O O O Si O O Si Si Si O O Si O Si O Hf O O O Hf Hf Hf O O O Hf Hf O O O Hf Hf O O Hf O O O O Hf O O Hf Hf Hf O O O O O O Hf O Hf O O O O O Hf O Hf Hf O Hf O Hf O O O O O O Hf O Hf O O O O O Hf Hf O O O O In In Ca O Ca O O In O O O O In O O O In O In", "tags": "1010111101100101101110101000101111011100001000010010101001000001011011002222222111221221121211111221122211222111212121212121212122112212121112111111111111111111111", "positions_angstrom": [[6.159, 2.638, 13.442], [9.276, 6.598, 8.737], [1.128, 10.05, 9.884], [2.996, 5.014, 5.02], [9.446, 2.356, 10.034], [8.418, 7.868, 15.249], [9.016, 7.245, 11.711], [1.669, 0.078, 14.928], [1.563, 6.036, 6.751], [8.693, 6.497, 10.283], [10.385, 9.906, 10.952], [9.256, 2.443, 7.304], [2.486, 1.594, 8.744], [1.704, 6.142, 19.931], [8.118, 1.306, 7.193], [8.971, 10.39, 10.3], [4.28, 5.48, 12.234], [5.619, 5.34, 8.291], [7.817, 7.964, 12.584], [2.592, 0.249, 9.657], [8.707, 3.515, 12.83], [3.418, 9.474, 7.274], [0.676, 4.333, 13.675], [8.483, 7.932, 8.218], [2.815, 2.251, 13.159], [4.455, 5.193, 5.723], [5.246, 6.572, 5.36], [1.819, 4.564, 6.087], [6.005, 2.55, 15.041], [4.248, 5.209, 7.381], [2.967, 2.244, 11.569], [0.299, 3.228, 10.134], [9.546, 6.128, 12.787], [10.431, 4.502, 11.057], [0.328, 7.123, 8.683], [10.236, 2.434, 15.52], [9.537, 7.092, 16.148], [3.235, 0.707, 11.07], [0.644, 3.569, 8.591], [4.739, 2.2, 7.437], [10.146, 8.079, 6.309], [4.772, 8.794, 6.698], [7.353, 8.348, 14.124], [6.522, 4.073, 7.772], [7.016, 1.912, 6.159], [3.622, 9.763, 8.877], [6.17, 6.789, 7.819], [7.311, 1.72, 11.303], [5.922, 2.996, 6.681], [5.887, 7.631, 6.445], [8.216, 1.307, 10.027], [8.675, 8.676, 6.793], [4.34, 7.104, 18.13], [8.685, 10.321, 6.842], [1.508, 2.573, 10.936], [0.257, 4.085, 5.984], [2.465, 3.141, 6.608], [6.568, 4.245, 11.514], [2.119, 8.528, 7.127], [7.323, 1.287, 8.608], [10.026, 3.853, 7.438], [3.101, 0.407, 6.541], [5.366, 3.873, 5.421], [5.009, 4.566, 11.176], [0.922, 7.451, 7.19], [7.243, 3.012, 12.288], [4.134, 3.206, 11.0], [9.201, 5.213, 7.838], [9.951, 4.561, 12.603], [5.164, 5.386, 9.799], [3.167, 1.871, 7.289], [7.318, 8.254, 5.955], [9.651, 2.336, 22.451], [8.296, 9.34, 23.911], [3.046, 5.836, 23.921], [8.296, 5.836, 23.912], [9.664, 5.835, 22.444], [6.995, 4.084, 23.55], [9.664, 9.337, 22.442], [1.939, 7.407, 13.093], [0.261, 0.147, 17.537], [3.876, 9.319, 20.295], [1.749, 7.586, 23.551], [7.001, 7.587, 23.542], [1.448, 5.3, 16.414], [8.238, 0.6, 21.961], [5.846, 2.338, 23.979], [1.442, 2.031, 14.602], [0.111, 7.405, 19.437], [2.988, 4.079, 21.97], [3.912, 9.324, 12.964], [1.741, 0.588, 23.558], [5.344, 1.298, 18.541], [3.103, 0.606, 17.723], [9.315, 5.457, 16.017], [3.836, 8.85, 15.974], [0.11, 3.953, 16.829], [0.594, 2.336, 23.98], [5.517, 4.084, 22.166], [4.023, 2.326, 17.108], [1.509, 6.054, 14.608], [4.412, 5.837, 22.448], [0.268, 4.084, 22.168], [5.856, 5.842, 23.971], [8.748, 3.497, 17.74], [6.99, 2.81, 20.132], [3.0, 7.588, 21.966], [5.516, 0.59, 22.166], [4.4, 2.338, 22.457], [9.547, 7.442, 17.746], [10.375, 0.594, 19.415], [0.454, 7.586, 15.471], [5.857, 9.335, 23.972], [9.627, 2.282, 20.386], [5.527, 7.588, 22.154], [6.952, 5.059, 18.985], [6.994, 0.589, 23.549], [7.46, 2.545, 15.684], [4.411, 9.338, 22.45], [6.915, 0.732, 19.783], [3.037, 2.339, 23.939], [3.268, 7.439, 19.703], [8.238, 4.077, 21.962], [8.734, 3.974, 19.69], [0.604, 5.84, 23.975], [8.46, 0.646, 18.62], [3.045, 9.339, 23.922], [6.583, 9.379, 20.041], [0.268, 0.591, 22.167], [2.987, 0.6, 21.971], [5.41, 4.041, 19.793], [4.595, 5.841, 20.404], [1.743, 4.084, 23.557], [8.288, 2.338, 23.93], [3.81, 3.806, 18.496], [0.278, 7.587, 22.158], [9.4, 5.906, 20.268], [8.251, 7.589, 21.957], [3.488, 0.701, 19.706], [4.712, 6.985, 16.226], [10.089, 9.232, 20.242], [0.604, 9.334, 23.973], [3.497, 6.15, 14.877], [0.364, 3.986, 18.807], [4.986, 9.948, 14.604], [4.096, 7.256, 13.038], [6.922, 7.279, 19.964], [0.38, 0.123, 12.326], [8.806, 0.885, 16.386], [4.277, 2.394, 20.49], [5.255, 3.679, 15.987], [1.95, 9.588, 16.833], [10.152, 8.345, 11.362], [7.086, 9.93, 14.427], [1.768, 8.35, 18.592], [1.688, 1.623, 19.768], [2.045, 3.912, 19.941], [4.972, 1.326, 15.426], [6.491, 6.31, 16.468], [5.819, 7.727, 14.33], [1.819, 9.442, 13.184], [2.288, 2.756, 16.174], [7.323, 4.532, 16.689]]}, "structure_after_r2SCAN": {"cell_angstrom": [10.5, 10.5, 29.0], "elements": "O Si O O O O Si O O O Si O O O Si O O Si O Si O Si O O O Si O Si Si O Si Si O O O O Si O O O O O Si O O O O O Si Si Si Si O O O O O O O O Si O O Si Si Si O O Si O Si O Hf O O O Hf Hf Hf O O O Hf Hf O O O Hf Hf O O Hf O O O O Hf O O Hf Hf Hf O O O O O O Hf O Hf O O O O O Hf O Hf Hf O Hf O Hf O O O O O O Hf O Hf O O O O O Hf Hf O O O O In In Ca O Ca O O In O O O O In O O O In O In", "tags": "1010111101100101101110101000101111011100001000010010101001000001011011002222222111221221121211111221122211222111212121212121212122112212121112111111111111111111111", "positions_angstrom": [[6.133, 2.595, 13.412], [9.276, 6.598, 8.737], [1.109, 10.034, 9.853], [2.996, 5.014, 5.02], [9.503, 2.237, 10.016], [8.483, 7.709, 15.209], [9.052, 7.192, 11.714], [1.69, -0.205, 14.846], [1.563, 6.036, 6.751], [8.705, 6.486, 10.276], [10.389, 9.866, 10.944], [9.256, 2.443, 7.304], [2.486, 1.594, 8.744], [1.587, 5.742, 19.848], [8.118, 1.306, 7.193], [8.958, 10.303, 10.299], [4.297, 5.28, 12.254], [5.619, 5.34, 8.291], [7.852, 7.91, 12.567], [2.576, 0.236, 9.647], [8.69, 3.45, 12.84], [3.418, 9.474, 7.274], [0.651, 4.203, 13.657], [8.483, 7.932, 8.218], [2.834, 2.19, 13.152], [4.455, 5.193, 5.723], [5.246, 6.572, 5.36], [1.819, 4.564, 6.087], [5.997, 2.335, 14.998], [4.248, 5.209, 7.381], [2.985, 2.19, 11.567], [0.309, 3.178, 10.126], [9.549, 6.055, 12.776], [10.379, 4.431, 11.043], [0.328, 7.123, 8.683], [10.209, 2.127, 15.433], [9.509, 6.844, 16.141], [3.206, 0.642, 11.074], [0.644, 3.569, 8.591], [4.739, 2.2, 7.437], [10.146, 8.079, 6.309], [4.772, 8.794, 6.698], [7.373, 8.177, 14.122], [6.522, 4.073, 7.772], [7.016, 1.912, 6.159], [3.622, 9.763, 8.877], [6.17, 6.789, 7.819], [7.347, 1.638, 11.314], [5.922, 2.996, 6.681], [5.887, 7.631, 6.445], [8.231, 1.238, 10.024], [8.675, 8.676, 6.793], [4.31, 6.798, 18.101], [8.685, 10.321, 6.842], [1.538, 2.57, 10.932], [0.257, 4.085, 5.984], [2.465, 3.141, 6.608], [6.602, 4.148, 11.442], [2.119, 8.528, 7.127], [7.323, 1.287, 8.608], [10.026, 3.853, 7.438], [3.101, 0.407, 6.541], [5.366, 3.873, 5.421], [5.034, 4.451, 11.139], [0.922, 7.451, 7.19], [7.245, 2.941, 12.282], [4.184, 3.081, 10.938], [9.201, 5.213, 7.838], [9.938, 4.484, 12.603], [5.16, 5.345, 9.8], [3.167, 1.871, 7.289], [7.318, 8.254, 5.955], [9.491, 1.93, 22.37], [8.136, 8.934, 23.83], [2.886, 5.429, 23.84], [8.136, 5.429, 23.832], [9.504, 5.428, 22.363], [6.835, 3.677, 23.469], [9.504, 8.931, 22.361], [1.92, 7.18, 13.155], [0.14, -0.266, 17.404], [3.768, 8.923, 20.222], [1.589, 7.179, 23.47], [6.841, 7.18, 23.461], [1.41, 4.973, 16.439], [8.078, 0.194, 21.88], [5.686, 1.932, 23.898], [1.409, 1.729, 14.502], [0.004, 7.027, 19.42], [2.828, 3.672, 21.889], [3.896, 9.099, 12.892], [1.582, 0.182, 23.477], [5.236, 0.931, 18.466], [3.006, 0.254, 17.615], [9.299, 5.228, 15.906], [3.843, 8.602, 15.925], [0.013, 3.64, 16.746], [0.434, 1.93, 23.899], [5.357, 3.677, 22.085], [3.963, 1.956, 17.024], [1.525, 5.808, 14.689], [4.252, 5.43, 22.367], [0.108, 3.677, 22.087], [5.696, 5.435, 23.89], [8.659, 3.284, 17.645], [6.866, 2.425, 20.046], [2.84, 7.182, 21.886], [5.356, 0.184, 22.085], [4.24, 1.931, 22.376], [9.43, 7.101, 17.746], [10.245, 0.198, 19.278], [0.494, 7.356, 15.593], [5.697, 8.928, 23.891], [9.463, 1.855, 20.292], [5.367, 7.181, 22.073], [6.811, 4.683, 18.929], [6.835, 0.182, 23.469], [7.445, 2.231, 15.614], [4.251, 8.931, 22.369], [6.845, 0.361, 19.657], [2.878, 1.933, 23.858], [3.15, 7.055, 19.636], [8.079, 3.671, 21.881], [8.621, 3.576, 19.625], [0.445, 5.433, 23.894], [8.345, 0.319, 18.432], [2.885, 8.933, 23.841], [6.51, 9.012, 19.892], [0.108, 0.184, 22.086], [2.827, 0.193, 21.891], [5.28, 3.642, 19.728], [4.416, 5.415, 20.322], [1.583, 3.677, 23.476], [8.128, 1.932, 23.849], [3.696, 3.426, 18.409], [0.118, 7.18, 22.077], [9.284, 5.495, 20.19], [8.091, 7.182, 21.876], [3.368, 0.295, 19.613], [4.746, 6.786, 16.225], [9.946, 8.864, 20.162], [0.444, 8.927, 23.893], [3.516, 5.909, 14.917], [0.281, 3.517, 18.722], [4.96, 9.716, 14.545], [4.066, 7.036, 13.069], [6.81, 6.914, 19.807], [0.413, 0.063, 12.322], [8.725, 0.474, 16.175], [4.112, 2.002, 20.402], [5.271, 3.429, 16.006], [1.839, 9.208, 16.74], [10.211, 8.293, 11.386], [7.087, 9.744, 14.48], [1.654, 7.984, 18.554], [1.549, 1.143, 19.66], [1.968, 3.538, 19.83], [4.923, 1.119, 15.295], [6.561, 6.193, 16.493], [5.854, 7.524, 14.286], [1.795, 9.204, 13.085], [2.274, 2.431, 16.056], [7.218, 4.326, 16.679]]}, "run_times": ["melt and quench of 2 cells with the learned potential PET-MAD, 64 runs (163 atoms): 2,152 to 5,158 s each on 4 vCPUs (AMD EPYC, Intel Xeon).", "r²SCAN relaxation, 127 runs (163 atoms): 127 to 1,056 s each on 16 vCPUs (AMD EPYC, Intel Xeon).", "HSE06 single point, 4 runs (163 atoms): 449 to 488 s each on 16 vCPUs (AMD EPYC)."]}